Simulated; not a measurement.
{"formula": "Ba4Mg3Ga", "space_group": "P4/mmm", "property": "plasma frequency and Fermi velocity", "method": {"name": "r²SCAN", "program": "The DFT code and BoltzTraP2 26.3.1", "known_error": "In our tests on 28 metals, its plasma frequencies missed the measured ones by 13% in the median and were mostly too high, most of all in the magnets Fe and FeSn, at 1.7 and 2.6 times the measured."}, "notes": ["BoltzTraP2 interpolated the bands from 198 irreducible k-points. The sums over the Fermi surface are at 300 K, without spin–orbit coupling. The plasma frequency is Drude's, unscreened. All electrons are taken to have one mean free path λ, which isn't calculated. Correlations that make electrons heavier are left out."], "values": {"plasma_frequency_eV": 3.21, "rms_fermi_velocity_1e5_m_per_s": 4.49, "resistivity_times_mean_free_path_1e-16_ohm_m2": 22.4, "lowest_plasma_frequency_eV": 2.65, "highest_plasma_frequency_eV": 3.46, "resistivity_times_mean_free_path_along_best_axis_1e-16_ohm_m2": 19.3, "resistivity_times_mean_free_path_along_worst_axis_1e-16_ohm_m2": 32.9}, "structure": {"cell": {"a": 4.237, "c": 17.638}, "sites": [["Ba", "2g", 0, 0, 0.1301], ["Ba", "2g", 0, 0, 0.3916], ["Mg", "1c", 0.5, 0.5, 0], ["Mg", "2h", 0.5, 0.5, 0.2581], ["Ga", "1d", 0.5, 0.5, 0.5]], "relaxed_in": "r²SCAN", "starting_structure": "a calculated one from the Alexandria database"}, "ground_state": {"method": "r²SCAN", "program": "dft", "energy_above_hull_meV_per_atom": 57, "magnetic_order": "none"}, "notes_on_the_results": {"notes": ["The plasma frequency is 3.46 eV in the ab plane and 2.65 along c, with a root mean square of 3.21. On their own k-mesh, these sums have 0.77 states per eV and atom at the Fermi level.", "The resistivity times λ is 19.3 × 10⁻¹⁶ Ω m² in the ab plane and 32.9 along c, with a harmonic mean of 22.4."]}, "run_times": {"this_property": ["r²SCAN single point with band energies (8 atoms, 243 k-points, bands at 40 k-points): 17 s on 4 vCPUs (AMD EPYC).", "r²SCAN single point with band energies, 4 runs (8 atoms, 243 k-points): from 9 s (bands at 84 k-points) to 16 s (bands at 320 k-points) on 16 vCPUs (AMD EPYC), summing to 49 s.", "BoltzTraP2, band interpolation and Boltzmann transport, 3 runs (8 atoms, 8 bands): from 3 s (40 irreducible k-points) to 6 s (198 irreducible k-points) on 4 vCPUs (AMD EPYC), summing to 13 s.", "Together these used 15 vCPU-minutes."]}}